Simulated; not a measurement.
{"formula": "K4SrNp3O12", "space_group": "Im-3m", "property": "magnetic ground state among collinear orders", "method": {"name": "r²SCAN", "program": "dft", "known_error": "On compounds of Ce, Yb and the actinides in our tests, it told rightly whether a magnet has a net moment or is an antiferromagnet in 29 of 41, and gave moments to 30 of 43 that have no magnetic order."}, "notes": ["The moments are spins alone, and a site's is that within a sphere whose radius is about 0.4 of its atom's shortest bond.", "A label such as O2 counts that element's sites, in the structure's order.", "The values with spin–orbit coupling rest on a further run, with no atom moved and the spins started along c. All the others leave it out. A small change in an actinide's spin doesn't show that the coupling matters little.", "A partly filled 5f shell has several states in r²SCAN, and a calculation can end in one that is up to 0.1 eV per atom above the lowest, with another gap and another ranking of the magnetic orders.", "The moments on neptunium are the spins alone, without the orbital moment, which opposes the spin and is usually as large or larger. The real moments on neptunium, and their order, may be quite different, or they may vanish.", "r²SCAN puts the filled 5f levels of neptunium too high and the empty ones too low, so the real gap may be much wider than r²SCAN's, as it was by 1.5 to 2 eV in our tests of three dioxides.", "With spin–orbit coupling a gap in r²SCAN is usually too narrow, so it needn't be nearer the real one than the gap without."], "caution": "Some of these results are doubtful; see the notes after them.", "structure": {"cell": {"a": 8.637}, "sites": [["K", "8c", 0.25, 0.25, 0.25], ["Sr", "2a", 0, 0, 0], ["Np", "6b", 0, 0.5, 0.5], ["O", "12d", 0.25, 0, 0.5], ["O", "12e", 0.2794, 0, 0]], "relaxed_in": "r²SCAN", "starting_structure": "a calculated one from the Alexandria database"}, "values": {"magnetic_order": "antiferromagnetic", "kind_of_order_is_decided_in_this_method": true, "net_moment_μB_per_formula_unit": 0.0, "site_moments_μB": {"Np": [0.94, -0.94], "O2": [0.04, -0.04]}, "with_spin_orbit": {"sizes_of_spin_moments_μB": {"Np": 0.88}}, "without_it_on_the_same_k_points": {"sizes_of_spin_moments_μB": {"Np": 0.94}}, "list_of_orders": [{"order": "the ground state's order (spins opposed in all of the Np–Np pairs at 4.32 Å)", "energy_meV_per_magnetic_atom": -14.1}, {"order": "spins opposed in 2/3 of the Np–Np pairs at 4.32 Å", "energy_meV_per_magnetic_atom": -9.5}, {"order": "spins opposed in 1/3 of the Np–Np pairs at 4.32 Å", "energy_meV_per_magnetic_atom": -4.7}, {"order": "parallel spins", "energy_meV_per_magnetic_atom": 0}]}, "ground_state": {"method": "r²SCAN", "program": "dft", "energy_above_hull_meV_per_atom": 0}, "notes_on_the_results": {"notes": ["By their coarse meshes of k-points, the list's energies can be several meV off.", "Spins are opposed in all of the Np–Np pairs at 4.32 Å and in none at 6.11 Å. The spins form alternating (111) layers, 2.5 Å apart. The pairs that O bridges at over 140° are Np–O–Np at 4.32 Å (180°), all opposed.", "This is the lowest state found from five collinear starts. The list's distances and energies, per Np, are from rougher runs with fewer k-points, on the structure relaxed from parallel spins. With the full k-points, and relaxed only where that promised a gain, this state lies 14.3 meV per Np below parallel spins. Relaxing this order promised next to no gain, so its structure is the one to which the parallel start relaxed. The list leaves out the state without moments, which lies at +645.", "The ground state's band edges weren't searched for again with spin–orbit coupling, so its gap with that may be too wide."]}}